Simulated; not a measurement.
{"formula": "Mn4ZnAlC2", "space_group": "P-6m2", "property": "magnetic moments under pressure", "method": {"name": "r²SCAN, from cells of slightly less and more volume with the shape and atoms relaxed, at 0 K", "program": "dft", "known_error": "In our tests of r²SCAN on three strongly magnetic metals, the net moment's fall with pressure was within 12% of the measured one in two of them, but three times too small in YFe₂, and in 29 crystals whose d ln m/d ln V was 1 or more, another meta-GGA found no magnetic order in half, and typically differed by a factor of two in the rest."}, "notes": ["r²SCAN can give V, Cr or Mn moments that are too large, or that the real metal lacks, and may then make it far too soft. In one test, on ten metals in which a third or more of the atoms were of those elements and had at least 1 μB, three bulk moduli were 24 to 43% below the measured ones, and the rest within 18%.", "The remaining notes are on the crystal's structure and ground state.", "r²SCAN can give a metal moments that are too large, or that the real one lacks, and can choose the wrong order."], "values": {"log_moment_slope_with_log_volume": 0.72, "hydrostatic_bulk_modulus_GPa": 145}, "structure": {"cell": {"a": 2.874, "c": 12.755}, "sites": [["Mn", "2g", 0, 0, 0.335], ["Mn", "2h", "1/3", "2/3", 0.166], ["Zn", "1a", 0, 0, 0], ["Al", "1d", "1/3", "2/3", 0.5], ["C", "2i", "2/3", "1/3", 0.2496]], "relaxed_in": "r²SCAN", "starting_structure": "a calculated one, made by putting other elements into a structure from the Materials Project or the Crystallography Open Database and relaxing it with the learned potential PET-OMat"}, "ground_state": {"method": "r²SCAN", "program": "dft", "energy_above_hull_meV_per_atom": 11, "magnetic_order": "antiferromagnetic"}, "notes_on_the_results": {"notes": ["With 2% less and more volume (steps of 0.02 in ln V), and the shape and atoms relaxed, in the same magnetic order, the pressure changes by +3.00 and −2.81 GPa, which is a bulk modulus of 145 GPa. Each 1% of volume changes a by 0.36% and c by 0.29%.", "The integral of the spin density's size, which is 1.53 μB per atom, changes by −1.49% when squeezed and by +1.41% when stretched, so d ln m/d ln V is 0.72."]}, "run_times": {"this_property": ["r²SCAN relaxation in a fixed cell, 7 runs (8 atoms, 1,156 k-points, spin-polarised): from 24 s (3 steps) to 55 s (4 steps) on 16 vCPUs (Intel Xeon), summing to 4.0 min."]}}